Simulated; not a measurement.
{"formula": "RbTlCu2Br4", "space_group": "I222", "property": "orbital make-up of the electronic states", "method": {"name": "r²SCAN+rVV10, with Löwdin's projections of the states", "program": "our DFT code", "known_error": "In our tests on 61 crystals, our DFT code and VASP agreed within 0.05 eV on a centre and 1 point on a share nine times in ten, but another choice of orbitals often changes a share by 10 to 60% of itself, and typically moves a centre by 0.1 eV, or by 0.3 for an early metal's d and 0.7 for a metal's p."}, "notes": ["Our DFT code projects the states on free atoms' orbitals, made orthogonal by Löwdin's method, and our own script averages over energy, so counts and shares are approximate.", "A shell's centre is the mean energy of the middle 80% of its filled states, over all its element's atoms, and its marks are the means around their 10% and 90% points. Its count includes its share of the bonds, so a formally empty shell has one too.", "Energies are from the valence-band top, and states are counted down to −12 eV, or −17 for Rb 4p, Tl 6s, Tl 6p and Br 4p. A shell may have gaps between its marks, so its centre is a mean and needn't be a level. Weight in a distant band can pull a mark far out, and the centre too.", "The shares of the highest filled and the lowest empty state are means over any states that are degenerate with them. Those within 0.3 eV can differ, since a flatter band nearby can outweigh that state.", "These states are calculated without spin–orbit coupling, which would split Br 4p, Rb 4p and Tl 6p.", "The remaining notes are on the crystal's structure and ground state.", "r²SCAN binds monovalent Cu in halides too weakly against divalent Cu and the metal, by 0.3 to 0.5 eV for each Cu atom in our tests against measurement. So it makes the real CuCl, CuBr and CuI unstable, and halides with less Cu too stable.", "r²SCAN+rVV10 puts Cu's and Ag's filled d levels too high, so such a compound's gap is typically 1 to 2 eV too narrow, and can close.", "With spin–orbit coupling a gap in r²SCAN+rVV10 is usually too narrow, so it needn't be nearer the real one than the gap without."], "caution": "Some of these results are doubtful; see the notes after them.", "structure": {"cell": {"a": 7.773, "b": 7.942, "c": 7.817}, "sites": [["Rb", "2a", 0, 0, 0], ["Tl", "2c", 0, 0, 0.5], ["Cu", "4j", 0, 0.5, 0.1675], ["Br", "8k", 0.2019, 0.3031, 0.7768]], "relaxed_in": "r²SCAN+rVV10", "starting_structure": "a calculated one from the Alexandria database"}, "values": {"filled_shells": {"Rb 4p": {"electrons_per_atom": 6.0, "centre_eV": -10.49, "lower_mark_eV": -10.6, "upper_mark_eV": -10.4}, "Tl 6s": {"electrons_per_atom": 2.0, "centre_eV": -4.51, "lower_mark_eV": -5.7, "upper_mark_eV": -1.7}, "Tl 6p": {"electrons_per_atom": 0.9, "centre_eV": null, "lower_mark_eV": null, "upper_mark_eV": -1.4}, "Cu 3d": {"electrons_per_atom": 9.8, "centre_eV": -1.09, "lower_mark_eV": -2.8, "upper_mark_eV": -0.5}, "Br 4p": {"electrons_per_atom": 5.5, "centre_eV": -2.97, "lower_mark_eV": -4.5, "upper_mark_eV": -1.2}}, "shares_within_0.3_eV_of_the_valence_band_top_percent": {"Cu 3d": 71, "Br 4p": 21, "the rest": 7}, "shares_within_0.3_eV_of_the_conduction_band_bottom_percent": {"Br 4p": 21, "Tl 6p": 12, "Cu 3d": 10, "the rest": 56}, "shares_of_the_highest_filled_state_percent": {"Cu 3d": 67, "Br 4p": 22, "the rest": 11}, "shares_of_the_lowest_empty_state_percent": {"Br 4p": 25, "Cu 3d": 15, "Tl 6s": 1, "the rest": 58}}, "ground_state": {"method": "r²SCAN+rVV10", "program": "our DFT code", "energy_above_hull_meV_per_atom": 50, "magnetic_order": "none"}, "notes_on_the_results": {"notes": ["Part of Tl 6p lies far down, among the s bands, which pull its lower mark down to −15.2 eV, and can pull its centre too, which comes out at −5.02 eV, so neither is given as a value.", "The highest energy at which Rb 4p holds most of the states is −10.39 eV, and the next band begins 4.35 eV above that.", "The rest of the states lies in shells that aren't named, such as most elements' outer s, or in no orbital, as between the atoms. At the conduction-band bottom it is so large that the named shells are a poor description. Most metals' empty p shells aren't projected on, so their neighbours' counts and shares take in part of that weight."]}, "run_times": {"this_property": ["Our DFT code, r²SCAN+rVV10 single point with density of states (8 atoms, 5×5×5 k-mesh, 10×10×10 k-mesh for the density of states): 36 s on 16 vCPUs (Intel Xeon)."]}}